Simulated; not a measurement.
{"formula": "Ba6PdAu", "space_group": "R-3", "property": "Mössbauer parameters", "of": {"nucleus": "197Au"}, "method": {"name": "r²SCAN", "program": "dft", "known_error": "Those of linear gold(I) were 11 to 38% too small, and those of square-planar gold(III) up to 1.9 mm/s off, most of all where the measured one is near zero. These runs use the DFT code's usual PAW data, as the ground state did."}, "notes": ["The hyperfine field rests on the calculated magnetic order, leaves out its orbital and dipolar parts, which can be as large, and isn't given as a value. It has hardly been tested at this nucleus, and may be several times off.", "Spin–orbit coupling is left out, which can move the gradients at and beside Au. In our tests it moved some heavy elements' by next to nothing, and Bi's in Bi₂Se₃ by over half.", "The gradients are those of the magnetic state, whose order, uneven filling of the orbitals or slight distortion can give a site a gradient or an asymmetry that the structure's symmetry forbids.", "The line was fitted to shifts from −1.47 to +2.45 mm/s, so one outside that range may be further off.", "The remaining notes are on the crystal's structure and ground state.", "r²SCAN can give a metal moments that are too large, or that the real one lacks, and can choose the wrong order."], "caution": "The crystal's structure or ground state is in some doubt; see the notes after the results.", "structure": {"cell": {"a": 7.987, "c": 22.85}, "sites": [["Ba", "18f", 0.0067, 0.3269, 0.0819], ["Pd", "3a", 0, 0, 0], ["Au", "3b", 0, 0, 0.5]], "relaxed_in": "r²SCAN", "starting_structure": "a calculated one from the Open Quantum Materials Database"}, "values": {"sites": {"Au": {"isomer_shift_mm_per_s": null, "quadrupole_splitting_mm_per_s": 0.24, "Vzz_1e21_V_per_m2": 2.3, "asymmetry": 0, "Vzz_axis": "along c", "contact_hyperfine_field_T": null}}}, "ground_state": {"method": "r²SCAN", "program": "dft", "energy_above_hull_meV_per_atom": null, "magnetic_order": "ferromagnetic", "kind_of_order_is_decided_in_this_method": false}, "notes_on_the_results": {"notes": ["The parameters are for atoms at rest. Velocities are for the γ ray of 77.3 keV. The splitting has the sign of eQVzz, for the ground level's tabulated quadrupole moment Q of +547 mb (Stone, IAEA, INDC(NDS)-0833, 2021).", "At Au the isomer shift comes out as +8.60 mm/s.", "At Au the calculation gives a contact hyperfine field of +15.0 T, counted as positive along the crystal's net spin moment.", "The isomer shift is against a source in Pt, from the density at the nucleus by a straight line that is fitted to the measured shifts of 12 sites. It misses those by nearly a fifth of their range, so the shift isn't given as a value.", "The remaining notes are on the crystal's structure and ground state.", "The magnetic order is undecided, since no order with opposed spins was tried.", "We don't give the energy above the hull, which is in doubt."]}, "run_times": {"this_property": ["r²SCAN single point with electric field gradients (8 atoms, 11×11×11 k-mesh, spin-polarised): 4.3 min on 16 vCPUs (Intel Xeon).", "r²SCAN single point with electric field gradients on a coarser k-mesh as a check (8 atoms, 448 k-points, spin-polarised): 98 s on 16 vCPUs (Intel Xeon).", "Together these used 96 vCPU-minutes."]}}